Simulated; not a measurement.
{"formula": "Sc2TiO5", "space_group": "Cmc2_1", "property": "band gap under pressure", "method": {"name": "r²SCAN, from cells of slightly less and more volume with the shape and atoms relaxed, at 0 K", "program": "dft", "known_error": "In our tests of r²SCAN on nine mostly stiff crystals without moments, the gap's dE/d ln V was on average 1.0 eV from the measured one and its dE/dP 7 meV per GPa, though a soft crystal's error per GPa can be many times that."}, "notes": ["The remaining notes are on the crystal's structure and ground state.", "In a wide-gap oxide of Ti, V, Nb, Ta, Mo or W, the gap in r²SCAN is typically 0 to 15% below the measured edge of absorption, by our tests."], "values": {"gap_slope_with_pressure_meV_per_GPa": 12.0, "gap_slope_with_log_volume_eV": -2.07, "least_direct_gap_slope_with_log_volume_eV": -2.05, "hydrostatic_bulk_modulus_GPa": 173}, "structure": {"cell": {"a": 3.844, "b": 10.14, "c": 10.242}, "sites": [["Sc", "4a", 0, 0.1372, 0], ["Sc", "4a", 0, 0.1943, 0.3129], ["Ti", "4a", 0, 0.1331, 0.6226], ["O", "4a", 0, 0.0371, 0.1824], ["O", "4a", 0, 0.0539, 0.455], ["O", "4a", 0, 0.2289, 0.8049], ["O", "4a", 0, 0.3008, 0.4957], ["O", "4a", 0, 0.3148, 0.1332]], "relaxed_in": "r²SCAN", "starting_structure": "a calculated one from the Materials Project"}, "ground_state": {"method": "r²SCAN", "program": "dft", "energy_above_hull_meV_per_atom": 0, "band_gap_eV": 3.72, "magnetic_order": "none"}, "notes_on_the_results": {"notes": ["With 2% less and more volume (steps of 0.02 in ln V), and the shape and atoms relaxed, the pressure changes by +3.60 and −3.30 GPa, which is a bulk modulus of 173 GPa. Each 1% of volume changes a by 0.29%, b by 0.32% and c by 0.39%.", "The r²SCAN gap changes by +41 meV when squeezed and by −41 meV when stretched, so dE/d ln V is −2.07 eV and dE/dP is 12.0 meV per GPa.", "The least direct gap changes by +41 meV when squeezed and by −41 meV when stretched, so its dE/d ln V is −2.05 eV and its dE/dP is 11.9 meV per GPa."]}, "run_times": {"this_property": ["r²SCAN relaxation in a fixed cell, 6 runs (16 atoms, 192 k-points): from 16 s (2 steps) to 90 s (7 steps) on 16 vCPUs, summing to 4.5 min.", "r²SCAN single point with band energies, 3 runs (16 atoms, 48 k-points): from 17 s (bands at 30 k-points) to 19 s (bands at 33 k-points) on 4 vCPUs (AMD EPYC), summing to 54 s.", "Together these used 75 vCPU-minutes."]}}